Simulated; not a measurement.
{"formula": "Ag2VSe4", "space_group": "P-42m", "property": "optical response and colour of a metal", "method": {"name": "r²SCAN+rVV10", "program": "dft", "known_error": "In our tests on 21 metals, its reflectance near 633 nm missed the measured one by 4 percentage points in the median, but by 19 to 28 in copper, TiN and AuAl₂, and in an earlier test by 38 in VN."}, "notes": ["The spectrum is that of independent particles, without local fields or spin–orbit coupling. The free electrons' damping isn't calculated, but taken as 0.1 eV. The transitions between bands are smeared by 0.1 eV, and their lifetimes, which would smooth peaks and dips, are left out.", "A reflectance is a flat surface's at normal incidence, and the colour is that of its mirror reflection in daylight. They and ε are means over polarisations. The film is free-standing and has that mean ε, and the sunlight is AM1.5G. The sphere is far smaller than the wavelength, and a value for a range is a mean over photon energy.", "r²SCAN+rVV10 puts the filled d bands of Ag too high, so any transitions from them begin too low, in a true metal by some tenths of an eV. Local fields would change ε most for light polarised perpendicular to its layers.", "The lowest plasmon is taken as the first energy at which ε₁ rises through zero with an ε₂ under 2, or under 5 if that zero is sharp. The strongest peak of energy loss can lie far higher. Over 8 eV ε₁ often grazes zero, so the plasmon can be many eV wide, and another zero could have counted. Its energy hasn't been tested against measurement."], "values": {"unscreened_plasma_energy_of_free_electrons_eV": 2.2, "least_unscreened_plasma_energy_over_polarisations_eV": 2.08, "polarisation_of_plasmon_and_onset": "none, as they are those of the mean ε", "lowest_plasmon_eV": 12.66, "interband_onset_eV": null, "reflectance_percent": {"450 nm": 25, "550 nm": 27, "633 nm": 29, "650 nm": 31}, "permittivity_at_633_nm": {"ε1": 5.9, "ε2": 6.8}, "interband_ε2": {"0.5 eV": 9.3, "0.75 eV": 2.2, "1 eV": 1.3, "1.25 eV": 0.38, "1.5 eV": 1.4, "2 eV": 6.3, "3 eV": 5.3, "5 eV": 5.6}, "colour_CIELAB": {"L*": 59, "a*": 1, "b*": 3, "C*": 3}, "sunlight_absorbed_by_an_opaque_piece_percent": 72, "daylight_through_a_10_nm_film_percent": 55, "width_of_hyperbolic_range_eV": 0.0, "absorption_of_a_small_sphere_in_water_um2_per_um3": {"400 to 700 nm": 13, "700 to 1350 nm": 3.3}, "mean_interband_ε2_from_800_to_2500_nm": 1.9}, "structure": {"cell": {"a": 5.896, "c": 5.432}, "sites": [["Ag", "2e", 0.5, 0, 0], ["V", "1a", 0, 0, 0], ["Se", "4n", 0.2124, 0.2124, 0.2728]], "relaxed_in": "r²SCAN+rVV10", "starting_structure": "a calculated one from the Alexandria database"}, "ground_state": {"method": "r²SCAN+rVV10", "program": "dft", "energy_above_hull_meV_per_atom": 119, "magnetic_order": "none"}, "notes_on_the_results": {"notes": ["The free electrons' plasma energy is 2.20 eV (2.3 across c and 2.1 along c). The mean ε₁ first rises through zero at 0.90 eV, but with an ε₂ of 2.1 that is too damped to count as a plasmon. With such a loss a zero counts only if its width is under a fifth of its energy, and this one's width is 0.20 eV, which depends on the assumed damping. The lowest zero that is sharp, or has little loss, is the plasmon at 12.66 eV. By axis, the lowest plasmons are: none under 8 eV (a zero at 0.91 eV is too damped) across c and 0.88 eV along c.", "Up to 8 eV, the mean ε₂ of the transitions between bands has local peaks of 7.4 at 1.9 eV, 7.8 at 4.5 eV and 5.3 at 6.6 eV. It is already over 1 at 0.3 eV, the lowest energy that is looked at, so no onset is given. But it falls under 1 higher up. Counting only energies below 5 eV, it stays there longest from 1.14 eV, and that stretch ends at 1.47 eV. A clear window, in which it stays under 1 just above the plasmon, is looked for only where the plasmon lies under 5 eV.", "At 633 nm, depending on the polarisation, it reflects 31% across c and 25% along c, a contrast of 6 points.", "Between 0.5 and 5 eV, a small sphere of it in water absorbs with its most prominent peak at 0.78 eV, where its cross-section for each volume is 29 μm² per μm³ and ε is −3.1 + 2.1i. By 5 eV that cross-section has risen further, to 74. The sphere's plasmon needs ε₁ near −3.5 and a small ε₂.", "From 4.79 eV to 5.06 eV, ε₁ is negative for one polarisation and positive for another, and that is the widest of several such stretches. But to count as hyperbolic it has to be larger in size than ε₂ in both, and no such range is 0.05 eV wide. Within that stretch it comes nearest at 4.98 eV, where ε is −0.94 + 5.3i across c and 1.2 + 6.7i along c."]}, "run_times": {"this_property": ["r²SCAN+rVV10 single point with independent-particle optics (7 atoms, 320 k-points, 80-point k-mesh for the optics, 116 bands, k·p interpolation between the k-points): 40 s on 4 vCPUs (AMD EPYC)."]}}